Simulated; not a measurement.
{"formula": "W3O7(PO4)", "space_group": "P2_12_12_1", "property": "magnetic ground state among collinear orders", "method": {"name": "r²SCAN", "program": "dft", "known_error": "On oxides and halides that come out as metals without a U in our tests, it told rightly whether a magnet has a net moment or is an antiferromagnet in 25 of 44, and gave moments to 32 of 38 that have no magnetic order. Its competing phases and elements may have used any of our builds. Put on one zero, their energies agreed within 0.13 meV per atom in nine of ten, but about one magnetic run in fifty ended in another state."}, "notes": ["The values leave out spin–orbit coupling."], "values": {"magnetic_order": "none", "kind_of_order_is_decided_in_this_method": true, "net_moment_μB_per_formula_unit": 0.0}, "structure": {"cell": {"a": 5.325, "b": 6.59, "c": 23.638}, "sites": [["W", "4a", 0.2434, 0.2422, 0.0966], ["W", "4a", 0.2453, 0.5842, 0.969], ["W", "4a", 0.2454, 0.9209, 0.8405], ["P", "4a", 0.2372, 0.8853, 0.2039], ["O", "4a", 0.0168, 0.0988, 0.8691], ["O", "4a", 0.012, 0.428, 0.1364], ["O", "4a", 0.014, 0.2774, 0.3036], ["O", "4a", 0.0157, 0.7641, 0.0026], ["O", "4a", 0.026, 0.5967, 0.431], ["O", "4a", 0.0265, 0.9308, 0.5637], ["O", "4a", 0.0421, 0.2522, 0.6895], ["O", "4a", 0.2382, 0.0533, 0.766], ["O", "4a", 0.2446, 0.0771, 0.1672], ["O", "4a", 0.2441, 0.4151, 0.0344], ["O", "4a", 0.2533, 0.2441, 0.4025]], "relaxed_in": "r²SCAN", "starting_structure": "a measured one from the Crystallography Open Database"}, "ground_state": {"method": "r²SCAN", "program": "dft", "energy_above_hull_meV_per_atom": 0}, "notes_on_the_results": {"notes": ["In r²SCAN+U the crystal comes out ferromagnetic instead.", "No lower state came from starting with parallel or opposed spins. The first, coarse run had moments, which died in the relaxation.", "The ground state's Fermi level lies about 0.5 eV above a gap of about 1.6 eV, with 4 electrons between them for every 60 atoms."]}}